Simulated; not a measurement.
{"formula": "ZrZnInGa", "space_group": "Pmmm", "property": "relaxed structure and formation energy", "method": {"name": "r²SCAN", "program": "dft", "known_error": "On alloys and other crystals with few anions or none in our tests, it missed measured formation enthalpies by 0.05 eV per atom and volumes by 1.5% on average. Its competing phases and elements may have used any of our builds. Put on one zero, their energies agreed within 0.13 meV per atom in nine of ten, but about one magnetic run in fifty ended in another state."}, "notes": ["A learned potential took the relaxation's first steps, and DFT finished it. No distortion of lower symmetry was looked for, except any that an order of spins or orbitals brings, so the crystal may be unstable against one.", "The hull is built from a list of measured and predicted phases of these elements, in the same method. Most of those were relaxed by a learned potential and then loosely by DFT, which in a few left the potential's cell as it was.", "In our tests the cohesive energies of 22 transition metals missed by 0.4 eV per atom on average, and a compound carries its elements' errors in proportion.", "The states at the Fermi level are averaged over about 0.1 eV.", "Our list of phases has no other structure of this formula, so none was compared."], "values": {"formation_energy_eV_per_atom": -0.416, "energy_above_hull_meV_per_atom": 38, "cohesive_energy_eV_per_atom": 3.52, "band_gap_eV": 0.0, "states_at_fermi_level_per_eV_per_atom": 0.26, "unenhanced_sommerfeld_coefficient_mJ_per_K2_per_mol_of_atoms": 0.62, "density_g_per_cm3": 7.75, "volume_Å3_per_atom": 18.27, "magnetic_order": "none", "dimensions_of_bonding": 3, "is_polar": false, "nearest_neighbours_Å": {"Zn–In": 2.92, "Zr–Ga": 2.92}, "neighbours": {"Zr": "4 Ga at 2.92 Å, 4 Zn at 2.97 Å and 4 In at 2.99 Å [cuboctahedron]", "Zn": "4 In at 2.92 Å, 4 Zr at 2.97 Å and 4 Ga at 2.99 Å [cuboctahedron]", "In": "4 Zn at 2.92 Å, 4 Ga at 2.97 Å and 4 Zr at 2.99 Å [cuboctahedron]", "Ga": "4 Zr at 2.92 Å, 4 In at 2.97 Å and 4 Zn at 2.99 Å [cuboctahedron]"}, "lowest_mixture_of_other_formulas": [{"formula": "Zr2Zn3Ga3", "space_group": "Pmmm", "share_of_atoms": 0.667, "formation_energy_eV_per_atom": -0.514, "structure_is_from": "the Materials Project"}, {"formula": "ZrIn3", "space_group": "I4/mmm", "share_of_atoms": 0.333, "formation_energy_eV_per_atom": -0.335, "structure_is_from": "the Materials Project"}], "energy_above_that_mixture_meV_per_atom": 38}, "structure": {"cell": {"a": 4.099, "b": 4.158, "c": 4.287}, "sites": [["Zr", "1a", 0, 0, 0], ["Zn", "1d", 0.5, 0, 0.5], ["In", "1g", 0, 0.5, 0.5], ["Ga", "1f", 0.5, 0.5, 0]], "relaxed_in": "r²SCAN", "before_relaxation": {"source": "a calculated one from the Alexandria database", "space_group": "Pmmm", "cell": {"a": 4.134, "b": 4.174, "c": 4.339}, "sites": [["Zr", "1a", 0, 0, 0], ["Zn", "1d", 0.5, 0, 0.5], ["In", "1g", 0, 0.5, 0.5], ["Ga", "1f", 0.5, 0.5, 0]]}}, "notes_on_the_results": {"notes": ["The formation energy is relative to ω-Zr (lower in r²SCAN than its usual form), hcp Zn, tetragonal In and α-Ga.", "No lower state came from starting with parallel spins."]}, "run_times": {"relaxation_and_ground_state": ["The learned potential PET-MAD, first guess at the structure, which DFT may not use (4 atoms): 15 s on 4 vCPUs (AMD EPYC).", "r²SCAN single point, 4 runs (4 atoms): from 6 s (432 k-points, light settings) to 11 s (432 k-points, spin-polarised, light settings) on 4 vCPUs (AMD EPYC), summing to 36 s.", "r²SCAN relaxation (4 atoms, 504 k-points, 5 steps): 15 s on 4 vCPUs (AMD EPYC).", "r²SCAN relaxation (4 atoms, 2,904 k-points, 5 steps): 16 s on 16 vCPUs (AMD EPYC).", "r²SCAN single point with band energies (4 atoms, 588 k-points, bands at 462 k-points): 15 s on 4 vCPUs (AMD EPYC).", "Together these used 9.7 vCPU-minutes."]}}